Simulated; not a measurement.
{"formula": "Mg2ZrIr3", "space_group": "Cmmm", "property": "Bader charges", "method": {"name": "r²SCAN, with Bader's analysis of the density", "program": "our DFT code", "known_error": "In our tests on over 100 crystals, our DFT code's and VASP's mean charges of an element differed by 0.01 e in the median, and by about 0.3 e at most, in perchlorates, where our DFT code's match a calculation with all the electrons."}, "notes": ["A Bader charge is not an oxidation state: in a salt it's usually smaller, and in an alloy it also counts how the atoms share the space.", "Our own script averages the atoms' charges, and gives any maximum of the density on a bond between two like atoms of a non-metal or metalloid to those atoms.", "Electrons between the atoms, as in an electride, count as an atom's unless the density has a maximum there.", "The values leave out spin–orbit coupling."], "structure": {"cell": {"a": 4.49, "b": 13.444, "c": 6.261}, "sites": [["Mg", "2a", 0, 0, 0], ["Mg", "2d", 0, 0, 0.5], ["Mg", "4i", 0, 0.3321, 0], ["Zr", "4j", 0, 0.3383, 0.5], ["Ir", "4l", 0, 0.5, 0.2414], ["Ir", "8n", 0, 0.1669, 0.246]], "relaxed_in": "r²SCAN", "starting_structure": "a calculated one from the Alexandria database"}, "values": {"mean_charges_e": {"Mg": 1.62, "Zr": 1.78, "Ir": -1.67}, "mean_basin_volumes_Å3": {"Mg": 4.9, "Zr": 11.6, "Ir": 24.3}}, "ground_state": {"method": "r²SCAN", "program": "our DFT code", "energy_above_hull_meV_per_atom": 0, "magnetic_order": "none"}, "run_times": {"this_property": ["Our DFT code, r²SCAN single point with Bader charges (12 atoms, 480 k-points): 16 s on 16 vCPUs (AMD EPYC)."]}}